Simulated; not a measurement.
{"formula": "InGa4Te7", "space_group": "Pmn2_1", "property": "magnetic ground state among collinear orders", "method": {"name": "r²SCAN+rVV10", "program": "dft", "known_error": "On insulators without a U in our tests, it told rightly whether a magnet has a net moment or is an antiferromagnet in 124 of 135, missed measured ordered moments by 0.4 μB on average, and gave an order to 9 of 22 that really have none. Its competing phases and elements may have used any of our builds. Put on one zero, their energies agreed within 0.13 meV per atom in nine of ten, but about one magnetic run in fifty ended in another state."}, "notes": ["The moments are spins alone, and a site's is that within a sphere whose radius is about 0.4 of its atom's shortest bond.", "A label such as Te2 counts that element's sites, in the structure's order.", "The values with spin–orbit coupling rest on a further run, with no atom moved and the spins started along c. All the others leave it out.", "The ground state's band edges weren't searched for again with spin–orbit coupling, so its gap with that may be too wide. The ground state's two gaps alone don't show whether spin–orbit coupling has inverted the bands.", "With spin–orbit coupling a gap in r²SCAN+rVV10 is usually too narrow, unless the bands are inverted, so it needn't be nearer the real one than the gap without."], "caution": "Some of these results are doubtful; see the notes after them.", "structure": {"cell": {"a": 16.838, "b": 6.963, "c": 6.814}, "sites": [["In", "2a", 0, 0.071, 0], ["Ga", "4b", 0.1232, 0.644, 0.1782], ["Ga", "4b", 0.2484, 0.8425, 0.6856], ["Te", "2a", 0, 0.8136, 0.3428], ["Te", "4b", 0.1116, 0.7123, 0.8038], ["Te", "4b", 0.1151, 0.29, 0.3005], ["Te", "4b", 0.2408, 0.2073, 0.797]], "relaxed_in": "r²SCAN+rVV10", "starting_structure": "a calculated one from the Alexandria database"}, "values": {"magnetic_order": "antiferromagnetic", "kind_of_order_is_decided_in_this_method": true, "net_moment_μB_per_formula_unit": 0.0, "site_moments_μB": {"In": [0.18, -0.18], "Te2": [0.05, -0.05], "Te3": [0.05, -0.05]}, "with_spin_orbit": {"sizes_of_spin_moments_μB": {"In": 0.17}}, "without_it_on_the_same_k_points": {"sizes_of_spin_moments_μB": {"In": 0.18}}, "list_of_orders": [{"order": "the ground state's order (spins opposed in all of the In–In pairs at 6.81 Å, none at 6.96 Å and half at 9.14 Å)", "energy_meV_per_magnetic_atom": -13.6}, {"order": "spins opposed in none of the In–In pairs at 6.81 Å, all at 6.96 Å and all at 9.14 Å", "energy_meV_per_magnetic_atom": -10.4}, {"order": "spins opposed in none of the In–In pairs at 6.81 Å, all at 6.96 Å and none at 9.14 Å", "energy_meV_per_magnetic_atom": -10.2}, {"order": "spins opposed in none of the In–In pairs at 6.81 Å, all at 6.96 Å and half at 9.14 Å", "energy_meV_per_magnetic_atom": -9.4}, {"order": "parallel spins", "energy_meV_per_magnetic_atom": 0}]}, "ground_state": {"method": "r²SCAN+rVV10", "program": "dft", "energy_above_hull_meV_per_atom": 77}, "notes_on_the_results": {"notes": ["By their coarse meshes of k-points, the list's energies can be several meV off.", "Spins are opposed in all of the In–In pairs at 6.81 Å and in none at 6.96 Å. The spins form (001) layers 3.4 Å apart, two up and two down. With its spins parallel, the net moment is 1.00 μB per formula unit, which counts the spin outside the spheres too.", "This is the lowest state found from nine collinear starts. The list's distances and energies, per In, are from rougher runs with fewer k-points, on the structure relaxed from parallel spins. With the full k-points, and relaxed only where that promised a gain, this state lies 12.3 meV per In below parallel spins. Relaxing this order promised next to no gain, so its structure is the one to which the parallel start relaxed. The list leaves out further states, from −4.9 up.", "In r²SCAN+rVV10, a gap as narrow as this crystal's is often half the real one, or less."]}}